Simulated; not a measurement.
{"formula": "La4Ti3O12", "space_group": "R-3", "property": "surface energy and band edges", "of": {"face": "(1 0 -1 1)", "termination": "half a plane of Ti, with O at 0.55 Å, LaO at 0.67 Å, O at 1.26 Å and LaO at 1.37 Å beneath it as cut"}, "method": {"name": "r²SCAN on a slab", "program": "dft"}, "notes": ["The cut leaves half of one plane on each side, and a face that ends in a whole plane can have very different values.", "The cut breaks 20.2 La–O (2.43 to 2.93 Å) and 6.1 Ti–O (1.96 Å) bonds per nm², for the two new faces together.", "The slab is bare and stoichiometric. A learned potential (PET-OMat) chose its cut and starting positions, from which r²SCAN relaxed it, with its middle held.", "The remaining notes are on the crystal's structure and ground state.", "In a wide-gap oxide of Ti, V, Nb, Ta, Mo or W, the gap in r²SCAN is typically 0 to 15% below the measured edge of absorption, by our tests."], "caution": "Some of these results are doubtful; see the notes after them.", "structure": {"cell": {"a": 5.562, "c": 26.213}, "sites": [["La", "6c", 0, 0, 0.134], ["La", "6c", 0, 0, 0.2877], ["Ti", "3a", 0, 0, 0], ["Ti", "6c", 0, 0, 0.4245], ["O", "18f", -0.0011, 0.4408, 0.2921], ["O", "18f", 0.0056, 0.5697, 0.8778]], "relaxed_in": "r²SCAN", "starting_structure": "a measured one from the Crystallography Open Database", "slab": {"atoms": 190, "thickness_A": 23.7, "surface_cell": {"a": 9.31, "b": 11.12, "gamma": 72.6}}}, "values": {"surface_energy_J_per_m2": null, "ionisation_energy_eV": null, "electron_affinity_eV": null}, "ground_state": {"method": "r²SCAN", "program": "dft", "energy_above_hull_meV_per_atom": 9, "magnetic_order": "none"}, "notes_on_the_results": {"notes": ["More than 3.5 Å below the face, neighbouring atoms move 0.5 Å against each other as the slab relaxes, so it may no longer be a piece of this crystal. So its figures are unreliable, and none is given as a value."], "on_the_method": {"known_error": "None applies, since it gives no value."}}, "run_times": {"this_property": ["The learned potential PET-OMat, first guess at the structure, which DFT may not use (19 atoms): 10 s on 4 vCPUs (AMD EPYC).", "The learned potential PET-OMat, screening and relaxations of candidate slabs, 4 runs: from 3.2 min (at most 128 atoms, 1 face) to 6.3 min (at most 128 atoms, 13 faces) on 16 vCPUs, summing to 17 min.", "r²SCAN relaxation in a fixed cell, 8 runs (cell with vacuum): from 25 s (38 atoms, 9 k-points, 6 steps) to 38 min (190 atoms, 4 k-points, 8 steps) on 16 vCPUs, summing to 93 min.", "r²SCAN single point, 5 runs: from 7 s (19 atoms, 48 k-points) to 15 s (38 atoms, 16 k-points, cell with vacuum) on 4 vCPUs (AMD EPYC), summing to 54 s.", "r²SCAN single point, 11 runs: from 11 s (38 atoms, 36 k-points) to 9.4 min (190 atoms, 6 k-points, cell with vacuum) on 16 vCPUs (AMD EPYC), summing to 24 min.", "r²SCAN single point with band energies, 4 runs (cell with vacuum): from 24 s (57 atoms, 16 k-points, bands at 14 k-points) to 21 min (190 atoms, 6 k-points, bands at 14 k-points) on 16 vCPUs, summing to 40 min.", "r²SCAN single point with band energies, 2 runs (19 atoms, bands at 1 k-point): 3 s (25 k-points) and 4 s (32 k-points) on 4 vCPUs (AMD EPYC).", "HSE06 single point with band energies (19 atoms, 25 k-points, bands at 1 k-point): 41 s on 16 vCPUs (AMD EPYC).", "HSE06 single point, 3 runs (cell with vacuum): from 3.4 min (38 atoms, 9 k-points) to 55 min (57 atoms, 6 k-points) on 16 vCPUs (AMD EPYC), summing to 80 min.", "Together these used 68 vCPU-hours.", "These runs were for 4 cuts of its faces together."]}}